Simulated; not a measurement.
{"formula": "CaLaCuS3", "space_group": "Pnma", "property": "effective masses", "method": {"name": "r²SCAN without spin–orbit coupling or phonons, as the bare bands' conductivity masses, averaged over each edge's carriers at 300 K", "program": "The DFT code and BoltzTraP2 26.3.1", "known_error": "In our tests against HSE06 with spin–orbit coupling, r²SCAN's mean masses were 8% off for the electrons of 12 semiconductors and 13% off for the holes of nine, which were mostly too light."}, "notes": ["A carrier's mass is the harmonic mean over directions.", "The distance to the next band is the least at one k-point, among the states within 0.1 eV of the edge.", "The remaining notes are on the crystal's structure and ground state.", "r²SCAN puts Cu's and Ag's filled d levels too high, so such a compound's gap is typically 0.6 to 1.1 eV too narrow, and can close."], "structure": {"cell": {"a": 11.117, "b": 4.007, "c": 11.462}, "sites": [["Ca", "4c", 0.1759, 0.25, 0.0106], ["La", "4c", 0.0128, 0.25, 0.6831], ["Cu", "4c", 0.2543, 0.25, 0.287], ["S", "4c", 0.1202, 0.25, 0.4421], ["S", "4c", 0.2807, 0.25, 0.6883], ["S", "4c", 0.4446, 0.25, 0.3673]], "relaxed_in": "r²SCAN", "starting_structure": "a calculated one from the Open Quantum Materials Database"}, "values": {"electron_mass_mₑ": 1.1, "electron_masses_by_direction_mₑ": {"along b": 0.6, "along a": 1.5, "along c": 2.5}, "electron_density_of_states_mass_mₑ": 1.7, "effective_density_of_conduction_states_at_300_K_per_cm3": 5.5e+19, "conduction_bottom_at": "Γ", "distance_to_the_next_conduction_band_eV": 0.03, "hole_mass_mₑ": 0.9, "hole_masses_by_direction_mₑ": {"along c": 0.54, "along a": 1.3, "along b": 1.4}, "hole_density_of_states_mass_mₑ": 0.9, "effective_density_of_valence_states_at_300_K_per_cm3": 2.1e+19, "valence_top_at": "Γ", "distance_to_the_next_valence_band_eV": 0.17}, "ground_state": {"method": "r²SCAN", "program": "dft", "energy_above_hull_meV_per_atom": 25, "magnetic_order": "none"}, "run_times": {"this_property": ["r²SCAN single point with band energies, 6 runs (24 atoms, 20 k-points): from 15 s (bands at 28 k-points) to 65 s (bands at 320 k-points) on 16 vCPUs (AMD EPYC), summing to 4.0 min.", "r²SCAN single point with band energies (24 atoms, 20 k-points, bands at 1 k-point): 17 s on 4 vCPUs (AMD EPYC).", "BoltzTraP2, band interpolation and Boltzmann transport (24 atoms, 12 bands, 438 irreducible k-points): 15 s on 4 vCPUs (AMD EPYC).", "Together these used 66 vCPU-minutes."]}}